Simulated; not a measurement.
{"formula": "ZrAuZn", "space_group": "P-62m", "property": "Bader charges", "method": {"name": "r²SCAN, with Bader's analysis of the density", "program": "our DFT code", "known_error": "In our tests on over 100 crystals, our DFT code's and VASP's mean charges of an element differed by 0.01 e in the median, and by about 0.3 e at most, in perchlorates, where our DFT code's match a calculation with all the electrons."}, "notes": ["Sites are numbered by element in the order of the structure's list, and are given only where an element's atoms differ by 0.05 e or more.", "A Bader charge is not an oxidation state: in a salt it's usually smaller, and in an alloy it also counts how the atoms share the space.", "Our own script averages the atoms' charges, and gives any maximum of the density on a bond between two like atoms of a non-metal or metalloid to those atoms.", "Electrons between the atoms, as in an electride, count as an atom's unless the density has a maximum there.", "The values leave out spin–orbit coupling."], "structure": {"cell": {"a": 7.263, "c": 3.58}, "sites": [["Zr", "3f", 0.3952, 0, 0], ["Au", "1a", 0, 0, 0], ["Au", "2d", "1/3", "2/3", 0.5], ["Zn", "3g", 0.7311, 0, 0.5]], "relaxed_in": "r²SCAN", "starting_structure": "a calculated one from the Open Quantum Materials Database"}, "values": {"mean_charges_e": {"Zr": 1.73, "Au": -1.73, "Zn": 0.0}, "charges_of_unlike_sites_e": {"Au1": -1.43, "Au2": -1.88}, "mean_basin_volumes_Å3": {"Zr": 14.4, "Au": 25.0, "Zn": 15.2}}, "ground_state": {"method": "r²SCAN", "program": "our DFT code", "energy_above_hull_meV_per_atom": 9, "magnetic_order": "none"}, "notes_on_the_results": {"notes": ["The remaining notes are on the crystal's structure and ground state.", "The crystal lies 9 meV per atom above another structure of this formula, one from Alexandria in space group P6_3/mmc."]}, "run_times": {"this_property": ["Our DFT code, r²SCAN single point with Bader charges (9 atoms, 686 k-points): 61 s on 4 vCPUs (Intel Xeon)."]}}